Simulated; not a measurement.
{"formula": "RbPuBr6", "space_group": "C2/m", "property": "band gap", "method": {"name": "HSE06, without phonons or spin–orbit coupling", "program": "dft", "known_error": "We have no test on such magnets, and in our tests on four magnetic dioxides of actinides HSE06 missed the measured gap by 0.3 eV on average."}, "notes": ["Whether the gap is direct is judged in the zone of the magnetic cell, which is twice as large as the crystal's primitive cell and folds its bands.", "HSE06 with spin–orbit coupling isn't set up here for magnets.", "Spin–orbit coupling, which is left out, splits a partly filled f shell, and may change this gap markedly.", "The remaining notes are on the crystal's structure and ground state.", "A partly filled 5f shell has several states in r²SCAN, and a calculation can end in one that is up to 0.1 eV per atom above the lowest, with another gap and another ranking of the magnetic orders.", "r²SCAN puts the filled 5f levels of plutonium too high and the empty ones too low, so the real gap may be much wider than r²SCAN's, as it was by 1.5 to 2 eV in our tests of three dioxides.", "The ground state's two gaps alone don't show whether spin–orbit coupling has inverted the bands.", "r²SCAN+rVV10 can choose the wrong magnetic order, or give one to a crystal that really has none."], "caution": "The crystal's structure or ground state is in some doubt; see the notes after the results.", "values": {"band_gap_eV": 1.04, "gap_type": "indirect", "least_direct_gap_eV": 1.12, "band_gap_with_spin_orbit_eV": null}, "structure": {"cell": {"a": 8.59, "b": 10.228, "c": 6.657, "beta": 105.15}, "sites": [["Rb", "2a", 0, 0, 0], ["Pu", "2d", 0, 0.5, 0.5], ["Br", "4i", 0.2103, 0, 0.5801], ["Br", "8j", 0.1077, 0.3168, 0.7903]], "relaxed_in": "r²SCAN+rVV10", "starting_structure": "a calculated one from the Alexandria database"}, "ground_state": {"method": "r²SCAN+rVV10", "program": "dft", "energy_above_hull_meV_per_atom": 80, "band_gap_eV": 0.28, "band_gap_with_spin_orbit_eV": 0.51, "magnetic_order": "antiferromagnetic"}, "notes_on_the_results": {"notes": ["The remaining notes are on the crystal's structure and ground state.", "The crystal's structure is within 0.1 Å of space group R-3m.", "The ground state's moments on plutonium are the spins alone, without the orbital moments that spin–orbit coupling brings. The real moments on plutonium, and their order, may be quite different, or they may vanish."]}, "run_times": {"this_property": ["HSE06 single point with band energies, 2 runs (16 atoms, 12 k-points, bands at 4 k-points, spin-polarised): 11 to 13 min each on 16 vCPUs (Intel Xeon).", "PBEsol+U single point, 2 runs (16 atoms, 9 k-points, spin-polarised): 26 to 29 s each on 4 vCPUs (Intel Xeon).", "PBEsol+U search for the lowest filling of the orbitals (16 atoms, 9 k-points, spin-polarised, light settings): 1.9 min on 4 vCPUs (Intel Xeon).", "Together these used 6.5 vCPU-hours."]}}